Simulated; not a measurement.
{"formula": "Sc8RuAg2", "space_group": "C2/m", "property": "Mössbauer parameters", "of": {"nucleus": "99Ru"}, "method": {"name": "r²SCAN", "program": "dft", "known_error": "In our tests its isomer shifts missed 11 measured ones by 0.06 mm/s on average, of a range of 1.9."}, "notes": ["The parameters are for atoms at rest. Velocities are for the γ ray of 89.4 keV. The coupling is eQVzz, for the excited level's tabulated quadrupole moment Q of +231 mb (Stone, IAEA, INDC(NDS)-0833, 2021).", "The isomer shift is against Ru metal, from the density at the nucleus by a straight line that is fitted to the measured shifts of 11 sites. Four of those are complex ions, which we calculated in salts of our own choice. We haven't compared this nucleus's calculated couplings with measured ones."], "structure": {"cell": {"a": 15.951, "b": 4.894, "c": 6.43, "beta": 109.82}, "sites": [["Sc", "4i", 0.0951, 0, 0.4299], ["Sc", "4i", 0.1605, 0, 0.9597], ["Sc", "4i", 0.307, 0, 0.7136], ["Sc", "4i", 0.4741, 0, 0.2062], ["Ru", "2a", 0, 0, 0], ["Ag", "4i", 0.3183, 0, 0.3023]], "relaxed_in": "r²SCAN", "starting_structure": "a calculated one from the Alexandria database"}, "values": {"sites": {"Ru": {"isomer_shift_mm_per_s": 0.2, "quadrupole_coupling_mm_per_s": -0.7, "Vzz_1e21_V_per_m2": -8.99, "asymmetry": 0.4, "Vzz_axis": "along b"}}}, "ground_state": {"method": "r²SCAN", "program": "dft", "energy_above_hull_meV_per_atom": 23, "magnetic_order": "none"}, "notes_on_the_results": {"notes": ["By Löwdin's projections, Ru's d orbitals hold 7.59 electrons, and dxy + dx²−y² − (dxz + dyz)/2 − dz² is −0.02, with z along the axis of Vzz. These counts move charge from anions to cations, so they compare only between sites with like neighbours, and to about 0.03 electron. A positive imbalance makes Vzz more positive, but uneven p orbitals, which aren't counted, often outweigh it."]}, "run_times": {"this_property": ["r²SCAN single point with electric field gradients, 2 runs (11 atoms): 16 s (384 k-points) and 29 s (960 k-points) on 16 vCPUs (AMD EPYC).", "r²SCAN single point (11 atoms, 384 k-points): 18 s on 16 vCPUs (AMD EPYC).", "Together these used 17 vCPU-minutes."]}}